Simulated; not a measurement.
{"material": "amorphous Y₀.₈Hf₀.₂O₀.₉₇N₀.₄₂ on GaN", "family": "amorphous insulators on GaN and silicon carbide", "design": {"channel": "GaN", "host": "Y", "guest": "Hf", "share": 0.2, "nitrogen": 0.3}, "what": "one periodic stack of amorphous Y₀.₈Hf₀.₂O₀.₉₇N₀.₄₂ and GaN(0001), with two interfaces", "formula": "Ga120Hf9Y36H18N142O48", "method": "Quenched from the melt with the learned potential PET-MAD, and partly relaxed in r²SCAN with the channel's inner planes held. The barriers use this stack's line-up, HSE06 edges for the channel, and dielectric-dependent PBE0 edges for the vibrating glass. The channel is two mirrored halves, whose backs are capped with hydrogen and face each other across a gap.", "check_against_measurements": {"summary": "Barriers for holes were compared with 18 photoemission values from three groups, mostly of simple oxides on GaN. A change of insulator within one group's values was 0.63 eV off, against 1.03 eV for predicting no change, but among the metal oxides alone it was hardly better than predicting no change. Barriers for electrons failed the same check (1.6 eV off, no better than no change), and oxynitrides, the interface's own dipole and the other properties are unchecked.", "properties": {"barrier for holes": {"bar": "missed, with an error in a change of 0.63 eV, where 0.5 was allowed and predicting no change gives 1.03", "least_change_taken_as_resolved": "0.65 eV"}}, "failed": {"barrier for electrons": "an error in a change of 1.63 eV, against a bar of 0.50 and 1.60 for predicting no change"}}, "known_limit": "Against 12 measured cases on GaN and SiC, ten of this method's conduction edges were within about 0.8 eV, as often high as low. MgO's was about 3 eV too low, and that of an oxide of Al and Ti 1.5 eV too high. So a change in the barrier for electrons between insulators was no better than predicting none.", "caveats": ["By our own rule, a cell is partly crystallised if its cations' strongest Bragg peak is over half a perfect crystal's. Glassy ones have 0.15 to 0.4 of it, and some lie between.", "The hybrid's gaps of these glasses can miss those of real films by about 2 eV either way. Silica's is 9.9 eV against a measured 8.9 (Afanas'ev and Stesmans, 2000), and MgO's barriers on GaN are 2.3 eV for holes and 0.1 for electrons, against a measured 1.2 and 2.8 (Supardan and colleagues, 2019)."], "quench_ps": 13.8, "partly_crystallised": false, "strongest_bragg_peak_of_the_cations": 0.365, "barriers_ev": {"electrons": 1.781, "holes": -0.986}, "r2scan_gap_at_one_k_point_ev": 0.513, "largest_force_left_ev_angstrom": 0.087, "structure_from_learned_potential": {"lattice_angstrom": [[9.567, 5.524, 0.0], [-9.567, 5.524, 0.0], [0.0, 0.0, 47.537]], "sites_fractional": [["Ga", 0.0096, 0.4989, 0.5907], ["Ga", 0.1531, 0.8323, 0.5935], ["Ga", 0.0104, 0.0259, 0.5916], ["Ga", 0.1507, 0.3108, 0.5908], ["Ga", 0.3349, 0.6709, 0.5929], ["Ga", 0.34, 0.1615, 0.5929], ["Ga", 0.486, 0.4952, 0.5915], ["Ga", 0.6804, 0.8287, 0.5938], ["Ga", 0.4977, 0.9978, 0.5815], ["Ga", 0.6689, 0.3443, 0.5903], ["Ga", 0.8311, 0.6701, 0.5829], ["Ga", 0.8239, 0.1663, 0.5908], ["N", 0.1689, 0.6731, 0.5785], ["N", 0.3256, 0.9901, 0.5765], ["N", 0.1816, 0.1667, 0.5747], ["N", 0.3188, 0.4954, 0.5787], ["N", 0.509, 0.8326, 0.5786], ["N", 0.4987, 0.3352, 0.5776], ["N", 0.6569, 0.6578, 0.5761], ["N", 0.8319, 0.0023, 0.5777], ["N", 0.6614, 0.1727, 0.576], ["N", 0.8425, 0.5058, 0.5768], ["N", 0.9958, 0.8441, 0.577], ["N", 0.9926, 0.3274, 0.5762], ["Ga", 0.1675, 0.6682, 0.5366], ["Ga", 0.3297, 0.9995, 0.535], ["Ga", 0.1687, 0.1668, 0.5349], ["Ga", 0.3305, 0.4987, 0.5366], ["Ga", 0.5012, 0.8305, 0.5355], ["Ga", 0.4988, 0.3331, 0.5362], ["Ga", 0.6634, 0.6654, 0.5348], ["Ga", 0.8334, 0.0, 0.5363], ["Ga", 0.6686, 0.1695, 0.5345], ["Ga", 0.8349, 0.4992, 0.5349], ["Ga", 0.0019, 0.8372, 0.5353], ["Ga", 0.9996, 0.3325, 0.5355], ["N", 0.0, 0.5, 0.5221], ["N", 0.1667, 0.8333, 0.5221], ["N", 0.0, 0.0, 0.5221], ["N", 0.1667, 0.3333, 0.5221], ["N", 0.3333, 0.6667, 0.5221], ["N", 0.3333, 0.1667, 0.5221], ["N", 0.5, 0.5, 0.5221], ["N", 0.6667, 0.8333, 0.5221], ["N", 0.5, 0.0, 0.5221], ["N", 0.6667, 0.3333, 0.5221], ["N", 0.8333, 0.6667, 0.5221], ["N", 0.8333, 0.1667, 0.5221], ["Ga", 0.0, 0.5, 0.481], ["Ga", 0.1667, 0.8333, 0.481], ["Ga", 0.0, 0.0, 0.481], ["Ga", 0.1667, 0.3333, 0.481], ["Ga", 0.3333, 0.6667, 0.481], ["Ga", 0.3333, 0.1667, 0.481], ["Ga", 0.5, 0.5, 0.481], ["Ga", 0.6667, 0.8333, 0.481], ["Ga", 0.5, 0.0, 0.481], ["Ga", 0.6667, 0.3333, 0.481], ["Ga", 0.8333, 0.6667, 0.481], ["Ga", 0.8333, 0.1667, 0.481], ["N", 0.1667, 0.6667, 0.4675], ["N", 0.3333, 1.0, 0.4675], ["N", 0.1667, 0.1667, 0.4675], ["N", 0.3333, 0.5, 0.4675], ["N", 0.5, 0.8333, 0.4675], ["N", 0.5, 0.3333, 0.4675], ["N", 0.6667, 0.6667, 0.4675], ["N", 0.8333, 1.0, 0.4675], ["N", 0.6667, 0.1667, 0.4675], ["N", 0.8333, 0.5, 0.4675], ["N", 0.0, 0.8333, 0.4675], ["N", 1.0, 0.3333, 0.4675], ["Ga", 0.1667, 0.6667, 0.4263], ["Ga", 0.3333, 1.0, 0.4263], ["Ga", 0.1667, 0.1667, 0.4263], ["Ga", 0.3333, 0.5, 0.4263], ["Ga", 0.5, 0.8333, 0.4263], ["Ga", 0.5, 0.3333, 0.4263], ["Ga", 0.6667, 0.6667, 0.4263], ["Ga", 0.8333, 1.0, 0.4263], ["Ga", 0.6667, 0.1667, 0.4263], ["Ga", 0.8333, 0.5, 0.4263], ["Ga", 0.0, 0.8333, 0.4263], ["Ga", 1.0, 0.3333, 0.4263], ["N", 0.0, 0.5, 0.4129], ["N", 0.1667, 0.8333, 0.4129], ["N", 0.0, 0.0, 0.4129], ["N", 0.1667, 0.3333, 0.4129], ["N", 0.3333, 0.6667, 0.4129], ["N", 0.3333, 0.1667, 0.4129], ["N", 0.5, 0.5, 0.4129], ["N", 0.6667, 0.8333, 0.4129], ["N", 0.5, 0.0, 0.4129], ["N", 0.6667, 0.3333, 0.4129], ["N", 0.8333, 0.6667, 0.4129], ["N", 0.8333, 0.1667, 0.4129], ["Ga", 0.0, 0.5, 0.3717], ["Ga", 0.1667, 0.8333, 0.3717], ["Ga", 0.0, 0.0, 0.3717], ["Ga", 0.1667, 0.3333, 0.3717], ["Ga", 0.3333, 0.6667, 0.3717], ["Ga", 0.3333, 0.1667, 0.3717], ["Ga", 0.5, 0.5, 0.3717], ["Ga", 0.6667, 0.8333, 0.3717], ["Ga", 0.5, 0.0, 0.3717], ["Ga", 0.6667, 0.3333, 0.3717], ["Ga", 0.8333, 0.6667, 0.3717], ["Ga", 0.8333, 0.1667, 0.3717], ["N", 0.1667, 0.6667, 0.3582], ["N", 0.3333, 1.0, 0.3582], ["N", 0.1667, 0.1667, 0.3582], ["N", 0.3333, 0.5, 0.3582], ["N", 0.5, 0.8333, 0.3582], ["N", 0.5, 0.3333, 0.3582], ["N", 0.6667, 0.6667, 0.3582], ["N", 0.8333, 1.0, 0.3582], ["N", 0.6667, 0.1667, 0.3582], ["N", 0.8333, 0.5, 0.3582], ["N", 0.0, 0.8333, 0.3582], ["N", 1.0, 0.3333, 0.3582], ["H", 0.3333, 1.0, 0.3368], ["H", 0.1667, 0.1667, 0.3368], ["H", 0.3333, 0.5, 0.3368], ["H", 0.5, 0.8333, 0.3368], ["H", 0.6667, 0.6667, 0.3368], ["H", 0.6667, 0.1667, 0.3368], ["H", 0.8333, 0.5, 0.3368], ["H", 0.0, 0.8333, 0.3368], ["H", 1.0, 0.3333, 0.3368], ["Ga", 0.0119, 0.5109, 0.9982], ["Ga", 0.1662, 0.8361, 0.0073], ["Ga", 0.9996, 0.0065, 0.9986], ["Ga", 0.1687, 0.334, 0.002], ["Ga", 0.3374, 0.6763, 0.0032], ["Ga", 0.3329, 0.1666, 0.9999], ["Ga", 0.5027, 0.505, 0.9955], ["Ga", 0.6707, 0.8422, 0.9989], ["Ga", 0.5004, 0.0032, 0.0021], ["Ga", 0.6664, 0.3372, 0.0079], ["Ga", 0.8312, 0.6642, 0.9961], ["Ga", 0.837, 0.1882, 0.9999], ["N", 0.1696, 0.6725, 0.0156], ["N", 0.3333, 0.0023, 0.0149], ["N", 0.1676, 0.1663, 0.0141], ["N", 0.3378, 0.5055, 0.0131], ["N", 0.5063, 0.8398, 0.0145], ["N", 0.4987, 0.3381, 0.0127], ["N", 0.6697, 0.672, 0.0114], ["N", 0.8348, 0.0128, 0.0121], ["N", 0.6654, 0.1704, 0.0152], ["N", 0.8376, 0.5031, 0.0125], ["N", 0.9956, 0.8337, 0.0114], ["N", 0.0073, 0.3454, 0.014], ["Ga", 0.1668, 0.6656, 0.0563], ["Ga", 0.3346, 0.0015, 0.056], ["Ga", 0.1662, 0.1661, 0.0549], ["Ga", 0.3346, 0.5003, 0.0544], ["Ga", 0.5018, 0.834, 0.0553], ["Ga", 0.4978, 0.3346, 0.0551], ["Ga", 0.6665, 0.667, 0.0532], ["Ga", 0.8332, 0.0016, 0.0538], ["Ga", 0.6672, 0.1657, 0.0562], ["Ga", 0.8365, 0.5029, 0.0549], ["Ga", 0.997, 0.8333, 0.0546], ["Ga", 0.0011, 0.3349, 0.0548], ["N", 0.0, 0.5, 0.0681], ["N", 0.1667, 0.8333, 0.0681], ["N", 0.0, 0.0, 0.0681], ["N", 0.1667, 0.3333, 0.0681], ["N", 0.3333, 0.6667, 0.0681], ["N", 0.3333, 0.1667, 0.0681], ["N", 0.5, 0.5, 0.0681], ["N", 0.6667, 0.8333, 0.0681], ["N", 0.5, 0.0, 0.0681], ["N", 0.6667, 0.3333, 0.0681], ["N", 0.8333, 0.6667, 0.0681], ["N", 0.8333, 0.1667, 0.0681], ["Ga", 0.0, 0.5, 0.1093], ["Ga", 0.1667, 0.8333, 0.1093], ["Ga", 0.0, 0.0, 0.1093], ["Ga", 0.1667, 0.3333, 0.1093], ["Ga", 0.3333, 0.6667, 0.1093], ["Ga", 0.3333, 0.1667, 0.1093], ["Ga", 0.5, 0.5, 0.1093], ["Ga", 0.6667, 0.8333, 0.1093], ["Ga", 0.5, 0.0, 0.1093], ["Ga", 0.6667, 0.3333, 0.1093], ["Ga", 0.8333, 0.6667, 0.1093], ["Ga", 0.8333, 0.1667, 0.1093], ["N", 0.1667, 0.6667, 0.1227], ["N", 0.3333, 1.0, 0.1227], ["N", 0.1667, 0.1667, 0.1227], ["N", 0.3333, 0.5, 0.1227], ["N", 0.5, 0.8333, 0.1227], ["N", 0.5, 0.3333, 0.1227], ["N", 0.6667, 0.6667, 0.1227], ["N", 0.8333, 1.0, 0.1227], ["N", 0.6667, 0.1667, 0.1227], ["N", 0.8333, 0.5, 0.1227], ["N", 0.0, 0.8333, 0.1227], ["N", 1.0, 0.3333, 0.1227], ["Ga", 0.1667, 0.6667, 0.1639], ["Ga", 0.3333, 1.0, 0.1639], ["Ga", 0.1667, 0.1667, 0.1639], ["Ga", 0.3333, 0.5, 0.1639], ["Ga", 0.5, 0.8333, 0.1639], ["Ga", 0.5, 0.3333, 0.1639], ["Ga", 0.6667, 0.6667, 0.1639], ["Ga", 0.8333, 1.0, 0.1639], ["Ga", 0.6667, 0.1667, 0.1639], ["Ga", 0.8333, 0.5, 0.1639], ["Ga", 0.0, 0.8333, 0.1639], ["Ga", 1.0, 0.3333, 0.1639], ["N", 0.0, 0.5, 0.1774], ["N", 0.1667, 0.8333, 0.1774], ["N", 0.0, 0.0, 0.1774], ["N", 0.1667, 0.3333, 0.1774], ["N", 0.3333, 0.6667, 0.1774], ["N", 0.3333, 0.1667, 0.1774], ["N", 0.5, 0.5, 0.1774], ["N", 0.6667, 0.8333, 0.1774], ["N", 0.5, 0.0, 0.1774], ["N", 0.6667, 0.3333, 0.1774], ["N", 0.8333, 0.6667, 0.1774], ["N", 0.8333, 0.1667, 0.1774], ["Ga", 0.0, 0.5, 0.2185], ["Ga", 0.1667, 0.8333, 0.2185], ["Ga", 0.0, 0.0, 0.2185], ["Ga", 0.1667, 0.3333, 0.2185], ["Ga", 0.3333, 0.6667, 0.2185], ["Ga", 0.3333, 0.1667, 0.2185], ["Ga", 0.5, 0.5, 0.2185], ["Ga", 0.6667, 0.8333, 0.2185], ["Ga", 0.5, 0.0, 0.2185], ["Ga", 0.6667, 0.3333, 0.2185], ["Ga", 0.8333, 0.6667, 0.2185], ["Ga", 0.8333, 0.1667, 0.2185], ["N", 0.1667, 0.6667, 0.232], ["N", 0.3333, 1.0, 0.232], ["N", 0.1667, 0.1667, 0.232], ["N", 0.3333, 0.5, 0.232], ["N", 0.5, 0.8333, 0.232], ["N", 0.5, 0.3333, 0.232], ["N", 0.6667, 0.6667, 0.232], ["N", 0.8333, 1.0, 0.232], ["N", 0.6667, 0.1667, 0.232], ["N", 0.8333, 0.5, 0.232], ["N", 0.0, 0.8333, 0.232], ["N", 1.0, 0.3333, 0.232], ["H", 0.3333, 1.0, 0.2535], ["H", 0.1667, 0.1667, 0.2535], ["H", 0.3333, 0.5, 0.2535], ["H", 0.5, 0.8333, 0.2535], ["H", 0.6667, 0.6667, 0.2535], ["H", 0.6667, 0.1667, 0.2535], ["H", 0.8333, 0.5, 0.2535], ["H", 0.0, 0.8333, 0.2535], ["H", 1.0, 0.3333, 0.2535], ["O", 0.0098, 0.1269, 0.9042], ["O", 0.89, 0.2791, 0.8536], ["O", 0.1808, 0.9106, 0.8561], ["Y", 0.4308, 0.8855, 0.772], ["Hf", 0.7258, 0.7742, 0.8462], ["Y", 0.3772, 0.9009, 0.8572], ["N", 0.0203, 0.8665, 0.7778], ["N", 0.9571, 0.1812, 0.7852], ["Y", 0.2086, 0.9888, 0.8043], ["O", 0.6946, 0.3929, 0.6281], ["N", 0.3461, 0.6305, 0.7746], ["O", 0.559, 0.8466, 0.8609], ["Hf", 0.5119, 0.291, 0.7723], ["Hf", 0.5297, 0.6322, 0.7859], ["N", 0.095, 0.8202, 0.6324], ["N", 0.3118, 0.9276, 0.6762], ["O", 0.4519, 0.4899, 0.6305], ["Y", 0.1803, 0.6058, 0.8082], ["Y", 0.5087, 0.3948, 0.891], ["N", 0.4911, 0.5091, 0.9558], ["O", 0.4425, 0.6876, 0.9177], ["O", 0.1806, 0.3319, 0.9634], ["O", 0.4845, 0.6131, 0.8325], ["N", 0.8428, 0.019, 0.7284], ["Y", 0.5242, 0.6863, 0.6573], ["O", 0.1921, 0.0415, 0.7179], ["N", 0.6176, 0.6359, 0.8871], ["Hf", 0.3189, 0.5225, 0.9461], ["Hf", 0.2028, 0.0026, 0.6564], ["Y", 0.4354, 0.4578, 0.7162], ["O", 0.0425, 0.4816, 0.629], ["O", 0.76, 0.1479, 0.6285], ["O", 0.8889, 0.6164, 0.7406], ["Y", 0.6685, 0.6799, 0.9331], ["N", 0.1619, 0.4061, 0.8259], ["O", 0.0391, 0.5717, 0.9618], ["Y", 0.02, 0.689, 0.8615], ["Y", 0.8759, 0.7309, 0.6535], ["Y", 0.5255, 0.0391, 0.6527], ["N", 0.6324, 0.2154, 0.6807], ["O", 0.3283, 0.1414, 0.9622], ["O", 0.9946, 0.019, 0.9604], ["Y", 0.7061, 0.322, 0.8353], ["Y", 0.855, 0.628, 0.7867], ["Hf", 0.5164, 0.8829, 0.9353], ["N", 0.2322, 0.6594, 0.8696], ["N", 0.6691, 0.0376, 0.9146], ["O", 0.139, 0.5195, 0.6838], ["O", 0.6316, 0.3395, 0.92], ["Y", 0.8641, 0.3101, 0.7682], ["N", 0.3721, 0.1322, 0.6313], ["O", 0.3586, 0.8986, 0.9141], ["Y", 0.2266, 0.5927, 0.7267], ["Y", 0.8419, 0.4565, 0.9382], ["O", 0.2602, 0.8083, 0.7388], ["O", 0.8066, 0.6249, 0.958], ["Y", 0.463, 0.128, 0.9293], ["N", 0.7366, 0.7204, 0.8061], ["N", 0.4165, 0.4011, 0.786], ["O", 0.5263, 0.3134, 0.7302], ["O", 0.5439, 0.3618, 0.8492], ["Y", 0.1588, 0.3619, 0.6569], ["Y", 0.1812, 0.1713, 0.9356], ["O", 0.0674, 0.4853, 0.7686], ["Y", 0.8586, 0.0304, 0.6486], ["Y", 0.1961, 0.3695, 0.7751], ["Y", 0.0545, 0.0125, 0.8675], ["Y", 0.4077, 0.067, 0.7182], ["O", 0.3089, 0.8438, 0.8126], ["O", 0.6743, 0.8618, 0.9589], ["O", 0.5739, 0.1096, 0.8509], ["O", 0.9616, 0.5803, 0.8224], ["Y", 0.0739, 0.8281, 0.7356], ["Y", 0.6172, 0.8144, 0.7258], ["Y", 0.3519, 0.3658, 0.8323], ["O", 0.9464, 0.214, 0.6793], ["O", 0.5017, 0.0089, 0.9643], ["N", 0.7352, 0.8018, 0.6313], ["Y", 0.1799, 0.6772, 0.9206], ["N", 0.0606, 0.1782, 0.6236], ["N", 0.1574, 0.1438, 0.8295], ["O", 0.8943, 0.7866, 0.866], ["O", 0.2891, 0.2906, 0.6785], ["O", 0.6045, 0.6231, 0.7466], ["O", 0.6192, 0.8536, 0.7738], ["O", 0.9684, 0.5763, 0.9028], ["O", 0.2048, 0.3586, 0.73], ["Y", 0.7487, 0.4606, 0.7113], ["O", 0.6161, 0.5305, 0.6831], ["O", 0.8992, 0.5675, 0.6749], ["N", 0.7076, 0.3593, 0.7895], ["O", 0.3229, 0.4268, 0.878], ["O", 0.3278, 0.1795, 0.9043], ["Hf", 0.9987, 0.1963, 0.8256], ["O", 0.6544, 0.9495, 0.6762], ["Y", 0.8417, 0.3591, 0.6538], ["Y", 0.0685, 0.1393, 0.7104], ["Hf", 0.7488, 0.1197, 0.7068], ["Y", 0.5022, 0.3462, 0.6532], ["O", 0.84, 0.2508, 0.9632], ["Y", 0.1775, 0.6887, 0.6561], ["Y", 0.7266, 0.0641, 0.8691], ["O", 0.3335, 0.6926, 0.9643], ["O", 0.3603, 0.7069, 0.6322], ["O", 0.822, 0.3093, 0.7249], ["O", 0.5674, 0.0026, 0.7305], ["O", 0.9912, 0.9445, 0.6724], ["N", 0.8528, 0.9922, 0.843], ["Hf", 0.4422, 0.6445, 0.8734], ["Y", 0.1125, 0.4221, 0.8734], ["N", 0.4325, 0.6488, 0.7017], ["Y", 0.8533, 0.9434, 0.7789], ["Y", 0.857, 0.0912, 0.9386], ["N", 0.3931, 0.0824, 0.7732], ["O", 0.1634, 0.4728, 0.9186]]}, "structure_after_r2scan": {"lattice_angstrom": [[9.567, 5.524, 0.0], [-9.567, 5.524, 0.0], [0.0, 0.0, 47.537]], "sites_fractional": [["Ga", 0.0066, 0.499, 0.5906], ["Ga", 0.1523, 0.8278, 0.5933], ["Ga", 0.0137, 0.0236, 0.5906], ["Ga", 0.1495, 0.3103, 0.591], ["Ga", 0.3353, 0.6681, 0.5929], ["Ga", 0.3419, 0.1564, 0.5923], ["Ga", 0.4855, 0.4904, 0.5918], ["Ga", 0.679, 0.8245, 0.5916], ["Ga", 0.4964, 0.0007, 0.5836], ["Ga", 0.6732, 0.3449, 0.5903], ["Ga", 0.8247, 0.6817, 0.5904], ["Ga", 0.8242, 0.1619, 0.5903], ["N", 0.1703, 0.6701, 0.5781], ["N", 0.3232, 0.9858, 0.5754], ["N", 0.1849, 0.1687, 0.5746], ["N", 0.3195, 0.4931, 0.579], ["N", 0.5086, 0.8343, 0.579], ["N", 0.5004, 0.3323, 0.5777], ["N", 0.6507, 0.6528, 0.575], ["N", 0.8331, 0.9996, 0.577], ["N", 0.6629, 0.1718, 0.5758], ["N", 0.8423, 0.5141, 0.5781], ["N", 0.9962, 0.8432, 0.5772], ["N", 0.9913, 0.3263, 0.5761], ["Ga", 0.1676, 0.6681, 0.5367], ["Ga", 0.3295, 0.9985, 0.535], ["Ga", 0.1692, 0.1668, 0.535], ["Ga", 0.331, 0.4984, 0.537], ["Ga", 0.5014, 0.8314, 0.536], ["Ga", 0.4993, 0.3331, 0.5365], ["Ga", 0.6644, 0.6641, 0.535], ["Ga", 0.8337, 0.9999, 0.536], ["Ga", 0.668, 0.1692, 0.5349], ["Ga", 0.8354, 0.503, 0.5365], ["Ga", 0.0, 0.8352, 0.5363], ["Ga", 0.9993, 0.3327, 0.5357], ["N", 0.0, 0.5, 0.5221], ["N", 0.1667, 0.8333, 0.5221], ["N", 0.0, 0.0, 0.5221], ["N", 0.1667, 0.3333, 0.5221], ["N", 0.3333, 0.6667, 0.5221], ["N", 0.3333, 0.1667, 0.5221], ["N", 0.5, 0.5, 0.5221], ["N", 0.6667, 0.8333, 0.5221], ["N", 0.5, 0.0, 0.5221], ["N", 0.6667, 0.3333, 0.5221], ["N", 0.8333, 0.6667, 0.5221], ["N", 0.8333, 0.1667, 0.5221], ["Ga", 0.0, 0.5, 0.481], ["Ga", 0.1667, 0.8333, 0.481], ["Ga", 0.0, 0.0, 0.481], ["Ga", 0.1667, 0.3333, 0.481], ["Ga", 0.3333, 0.6667, 0.481], ["Ga", 0.3333, 0.1667, 0.481], ["Ga", 0.5, 0.5, 0.481], ["Ga", 0.6667, 0.8333, 0.481], ["Ga", 0.5, 0.0, 0.481], ["Ga", 0.6667, 0.3333, 0.481], ["Ga", 0.8333, 0.6667, 0.481], ["Ga", 0.8333, 0.1667, 0.481], ["N", 0.1667, 0.6667, 0.4675], ["N", 0.3333, 1.0, 0.4675], ["N", 0.1667, 0.1667, 0.4675], ["N", 0.3333, 0.5, 0.4675], ["N", 0.5, 0.8333, 0.4675], ["N", 0.5, 0.3333, 0.4675], ["N", 0.6667, 0.6667, 0.4675], ["N", 0.8333, 1.0, 0.4675], ["N", 0.6667, 0.1667, 0.4675], ["N", 0.8333, 0.5, 0.4675], ["N", 0.0, 0.8333, 0.4675], ["N", 1.0, 0.3333, 0.4675], ["Ga", 0.1667, 0.6667, 0.4263], ["Ga", 0.3333, 1.0, 0.4263], ["Ga", 0.1667, 0.1667, 0.4263], ["Ga", 0.3333, 0.5, 0.4263], ["Ga", 0.5, 0.8333, 0.4263], ["Ga", 0.5, 0.3333, 0.4263], ["Ga", 0.6667, 0.6667, 0.4263], ["Ga", 0.8333, 1.0, 0.4263], ["Ga", 0.6667, 0.1667, 0.4263], ["Ga", 0.8333, 0.5, 0.4263], ["Ga", 0.0, 0.8333, 0.4263], ["Ga", 1.0, 0.3333, 0.4263], ["N", 0.0, 0.5, 0.4129], ["N", 0.1667, 0.8333, 0.4129], ["N", 0.0, 0.0, 0.4129], ["N", 0.1667, 0.3333, 0.4129], ["N", 0.3333, 0.6667, 0.4129], ["N", 0.3333, 0.1667, 0.4129], ["N", 0.5, 0.5, 0.4129], ["N", 0.6667, 0.8333, 0.4129], ["N", 0.5, 0.0, 0.4129], ["N", 0.6667, 0.3333, 0.4129], ["N", 0.8333, 0.6667, 0.4129], ["N", 0.8333, 0.1667, 0.4129], ["Ga", 0.0, 0.5, 0.3717], ["Ga", 0.1667, 0.8333, 0.3717], ["Ga", 0.0, 0.0, 0.3717], ["Ga", 0.1667, 0.3333, 0.3717], ["Ga", 0.3333, 0.6667, 0.3717], ["Ga", 0.3333, 0.1667, 0.3717], ["Ga", 0.5, 0.5, 0.3717], ["Ga", 0.6667, 0.8333, 0.3717], ["Ga", 0.5, 0.0, 0.3717], ["Ga", 0.6667, 0.3333, 0.3717], ["Ga", 0.8333, 0.6667, 0.3717], ["Ga", 0.8333, 0.1667, 0.3717], ["N", 0.1667, 0.6667, 0.3582], ["N", 0.3333, 1.0, 0.3582], ["N", 0.1667, 0.1667, 0.3582], ["N", 0.3333, 0.5, 0.3582], ["N", 0.5, 0.8333, 0.3582], ["N", 0.5, 0.3333, 0.3582], ["N", 0.6667, 0.6667, 0.3582], ["N", 0.8333, 1.0, 0.3582], ["N", 0.6667, 0.1667, 0.3582], ["N", 0.8333, 0.5, 0.3582], ["N", 0.0, 0.8333, 0.3582], ["N", 1.0, 0.3333, 0.3582], ["H", 0.3333, 1.0, 0.3368], ["H", 0.1667, 0.1667, 0.3368], ["H", 0.3333, 0.5, 0.3368], ["H", 0.5, 0.8333, 0.3368], ["H", 0.6667, 0.6667, 0.3368], ["H", 0.6667, 0.1667, 0.3368], ["H", 0.8333, 0.5, 0.3368], ["H", 0.0, 0.8333, 0.3368], ["H", 1.0, 0.3333, 0.3368], ["Ga", 0.0117, 0.506, 0.9975], ["Ga", 0.1669, 0.8341, 0.0063], ["Ga", 0.0006, 0.0028, 0.9977], ["Ga", 0.1675, 0.3288, 0.0023], ["Ga", 0.3372, 0.6727, 0.0026], ["Ga", 0.3313, 0.1623, 0.999], ["Ga", 0.503, 0.4996, 0.9957], ["Ga", 0.6706, 0.8365, 0.9985], ["Ga", 0.501, 0.9985, 0.0012], ["Ga", 0.6665, 0.3333, 0.0071], ["Ga", 0.8311, 0.6587, 0.9954], ["Ga", 0.8368, 0.1825, 0.9989], ["N", 0.1694, 0.6698, 0.015], ["N", 0.3348, 0.9994, 0.0146], ["N", 0.1673, 0.1615, 0.0143], ["N", 0.3371, 0.5019, 0.0132], ["N", 0.5064, 0.8357, 0.0144], ["N", 0.4982, 0.3325, 0.0128], ["N", 0.6704, 0.6674, 0.0115], ["N", 0.8351, 0.0084, 0.0118], ["N", 0.6658, 0.1666, 0.0146], ["N", 0.8382, 0.4994, 0.0126], ["N", 0.9956, 0.8299, 0.0113], ["N", 0.0055, 0.3402, 0.0139], ["Ga", 0.1667, 0.6655, 0.0557], ["Ga", 0.3347, 0.0013, 0.0554], ["Ga", 0.1662, 0.1653, 0.0547], ["Ga", 0.3345, 0.5, 0.0542], ["Ga", 0.5018, 0.8336, 0.0549], ["Ga", 0.4977, 0.3339, 0.0546], ["Ga", 0.6667, 0.6666, 0.053], ["Ga", 0.8333, 0.0013, 0.0533], ["Ga", 0.6671, 0.1653, 0.0556], ["Ga", 0.8363, 0.5024, 0.0545], ["Ga", 0.997, 0.8329, 0.0541], ["Ga", 0.0006, 0.3344, 0.0544], ["N", 0.0, 0.5, 0.0681], ["N", 0.1667, 0.8333, 0.0681], ["N", 0.0, 0.0, 0.0681], ["N", 0.1667, 0.3333, 0.0681], ["N", 0.3333, 0.6667, 0.0681], ["N", 0.3333, 0.1667, 0.0681], ["N", 0.5, 0.5, 0.0681], ["N", 0.6667, 0.8333, 0.0681], ["N", 0.5, 0.0, 0.0681], ["N", 0.6667, 0.3333, 0.0681], ["N", 0.8333, 0.6667, 0.0681], ["N", 0.8333, 0.1667, 0.0681], ["Ga", 0.0, 0.5, 0.1093], ["Ga", 0.1667, 0.8333, 0.1093], ["Ga", 0.0, 0.0, 0.1093], ["Ga", 0.1667, 0.3333, 0.1093], ["Ga", 0.3333, 0.6667, 0.1093], ["Ga", 0.3333, 0.1667, 0.1093], ["Ga", 0.5, 0.5, 0.1093], ["Ga", 0.6667, 0.8333, 0.1093], ["Ga", 0.5, 0.0, 0.1093], ["Ga", 0.6667, 0.3333, 0.1093], ["Ga", 0.8333, 0.6667, 0.1093], ["Ga", 0.8333, 0.1667, 0.1093], ["N", 0.1667, 0.6667, 0.1227], ["N", 0.3333, 1.0, 0.1227], ["N", 0.1667, 0.1667, 0.1227], ["N", 0.3333, 0.5, 0.1227], ["N", 0.5, 0.8333, 0.1227], ["N", 0.5, 0.3333, 0.1227], ["N", 0.6667, 0.6667, 0.1227], ["N", 0.8333, 1.0, 0.1227], ["N", 0.6667, 0.1667, 0.1227], ["N", 0.8333, 0.5, 0.1227], ["N", 0.0, 0.8333, 0.1227], ["N", 1.0, 0.3333, 0.1227], ["Ga", 0.1667, 0.6667, 0.1639], ["Ga", 0.3333, 1.0, 0.1639], ["Ga", 0.1667, 0.1667, 0.1639], ["Ga", 0.3333, 0.5, 0.1639], ["Ga", 0.5, 0.8333, 0.1639], ["Ga", 0.5, 0.3333, 0.1639], ["Ga", 0.6667, 0.6667, 0.1639], ["Ga", 0.8333, 1.0, 0.1639], ["Ga", 0.6667, 0.1667, 0.1639], ["Ga", 0.8333, 0.5, 0.1639], ["Ga", 0.0, 0.8333, 0.1639], ["Ga", 1.0, 0.3333, 0.1639], ["N", 0.0, 0.5, 0.1774], ["N", 0.1667, 0.8333, 0.1774], ["N", 0.0, 0.0, 0.1774], ["N", 0.1667, 0.3333, 0.1774], ["N", 0.3333, 0.6667, 0.1774], ["N", 0.3333, 0.1667, 0.1774], ["N", 0.5, 0.5, 0.1774], ["N", 0.6667, 0.8333, 0.1774], ["N", 0.5, 0.0, 0.1774], ["N", 0.6667, 0.3333, 0.1774], ["N", 0.8333, 0.6667, 0.1774], ["N", 0.8333, 0.1667, 0.1774], ["Ga", 0.0, 0.5, 0.2185], ["Ga", 0.1667, 0.8333, 0.2185], ["Ga", 0.0, 0.0, 0.2185], ["Ga", 0.1667, 0.3333, 0.2185], ["Ga", 0.3333, 0.6667, 0.2185], ["Ga", 0.3333, 0.1667, 0.2185], ["Ga", 0.5, 0.5, 0.2185], ["Ga", 0.6667, 0.8333, 0.2185], ["Ga", 0.5, 0.0, 0.2185], ["Ga", 0.6667, 0.3333, 0.2185], ["Ga", 0.8333, 0.6667, 0.2185], ["Ga", 0.8333, 0.1667, 0.2185], ["N", 0.1667, 0.6667, 0.232], ["N", 0.3333, 1.0, 0.232], ["N", 0.1667, 0.1667, 0.232], ["N", 0.3333, 0.5, 0.232], ["N", 0.5, 0.8333, 0.232], ["N", 0.5, 0.3333, 0.232], ["N", 0.6667, 0.6667, 0.232], ["N", 0.8333, 1.0, 0.232], ["N", 0.6667, 0.1667, 0.232], ["N", 0.8333, 0.5, 0.232], ["N", 0.0, 0.8333, 0.232], ["N", 1.0, 0.3333, 0.232], ["H", 0.3333, 1.0, 0.2535], ["H", 0.1667, 0.1667, 0.2535], ["H", 0.3333, 0.5, 0.2535], ["H", 0.5, 0.8333, 0.2535], ["H", 0.6667, 0.6667, 0.2535], ["H", 0.6667, 0.1667, 0.2535], ["H", 0.8333, 0.5, 0.2535], ["H", 0.0, 0.8333, 0.2535], ["H", 1.0, 0.3333, 0.2535], ["O", 0.0034, 0.1058, 0.9028], ["O", 0.8912, 0.2432, 0.8518], ["O", 0.1808, 0.877, 0.8546], ["Y", 0.4306, 0.8524, 0.772], ["Hf", 0.7266, 0.74, 0.8466], ["Y", 0.3802, 0.8717, 0.8558], ["N", 0.0188, 0.827, 0.7791], ["N", 0.9646, 0.1444, 0.7841], ["Y", 0.2078, 0.9532, 0.8047], ["O", 0.6994, 0.3774, 0.6285], ["N", 0.348, 0.5976, 0.7727], ["O", 0.558, 0.814, 0.8595], ["Hf", 0.5119, 0.2542, 0.7726], ["Hf", 0.5284, 0.5991, 0.7869], ["N", 0.0977, 0.8064, 0.6322], ["N", 0.3193, 0.9123, 0.675], ["O", 0.4542, 0.4729, 0.6311], ["Y", 0.1821, 0.5687, 0.807], ["Y", 0.5097, 0.3699, 0.8902], ["N", 0.4905, 0.4942, 0.9564], ["O", 0.4416, 0.6673, 0.9174], ["O", 0.1793, 0.3206, 0.9643], ["O", 0.4814, 0.5808, 0.832], ["N", 0.8376, 0.98, 0.7262], ["Y", 0.5252, 0.6709, 0.6581], ["O", 0.1837, 0.9961, 0.7179], ["N", 0.6157, 0.6064, 0.8873], ["Hf", 0.3203, 0.5091, 0.9473], ["Hf", 0.2157, 0.9961, 0.6569], ["Y", 0.4505, 0.4367, 0.7193], ["O", 0.0415, 0.478, 0.6279], ["O", 0.7593, 0.1281, 0.6275], ["O", 0.8896, 0.5783, 0.7412], ["Y", 0.6653, 0.663, 0.9323], ["N", 0.1643, 0.3721, 0.8248], ["O", 0.0381, 0.5524, 0.9606], ["Y", 0.0193, 0.6566, 0.86], ["Y", 0.8909, 0.7173, 0.6552], ["Y", 0.5313, 0.0171, 0.6523], ["N", 0.6444, 0.1936, 0.6801], ["O", 0.32, 0.1288, 0.9617], ["O", 0.9968, 0.0107, 0.9597], ["Y", 0.7124, 0.2932, 0.8351], ["Y", 0.8512, 0.5888, 0.787], ["Hf", 0.5123, 0.863, 0.9347], ["N", 0.2338, 0.6284, 0.8692], ["N", 0.6667, 0.0073, 0.9128], ["O", 0.144, 0.4949, 0.6823], ["O", 0.625, 0.3128, 0.921], ["Y", 0.8662, 0.2726, 0.7683], ["N", 0.3822, 0.1106, 0.6291], ["O", 0.3537, 0.8747, 0.9137], ["Y", 0.2275, 0.5582, 0.7262], ["Y", 0.8389, 0.4373, 0.9374], ["O", 0.2638, 0.7747, 0.7374], ["O", 0.8062, 0.6118, 0.9578], ["Y", 0.449, 0.1035, 0.9292], ["N", 0.7364, 0.6846, 0.8067], ["N", 0.4179, 0.3687, 0.7849], ["O", 0.5276, 0.2781, 0.7308], ["O", 0.5499, 0.3345, 0.849], ["Y", 0.1641, 0.331, 0.6597], ["Y", 0.178, 0.1662, 0.9336], ["O", 0.0703, 0.4477, 0.7674], ["Y", 0.8642, 0.011, 0.6468], ["Y", 0.1968, 0.3323, 0.7732], ["Y", 0.0583, 0.9811, 0.8673], ["Y", 0.4032, 0.0313, 0.7188], ["O", 0.3072, 0.8068, 0.8119], ["O", 0.6734, 0.8475, 0.9591], ["O", 0.5777, 0.077, 0.8488], ["O", 0.9577, 0.538, 0.8223], ["Y", 0.0739, 0.7883, 0.7374], ["Y", 0.6182, 0.7859, 0.7276], ["Y", 0.3516, 0.3318, 0.8316], ["O", 0.947, 0.1829, 0.6789], ["O", 0.5011, 0.9951, 0.9635], ["N", 0.7613, 0.7772, 0.6257], ["Y", 0.1814, 0.6483, 0.9173], ["N", 0.058, 0.1729, 0.6223], ["N", 0.1612, 0.1107, 0.8296], ["O", 0.8962, 0.7547, 0.8666], ["O", 0.2731, 0.2187, 0.6739], ["O", 0.6119, 0.5981, 0.7476], ["O", 0.62, 0.8242, 0.775], ["O", 0.9662, 0.5396, 0.9011], ["O", 0.2108, 0.3255, 0.7274], ["Y", 0.7507, 0.4228, 0.7115], ["O", 0.6127, 0.4877, 0.6853], ["O", 0.9066, 0.5476, 0.6757], ["N", 0.7081, 0.3218, 0.7893], ["O", 0.324, 0.3969, 0.8768], ["O", 0.3164, 0.1518, 0.9035], ["Hf", 0.0026, 0.1619, 0.8247], ["O", 0.6553, 0.9166, 0.672], ["Y", 0.8487, 0.3411, 0.6533], ["Y", 0.0615, 0.0942, 0.71], ["Hf", 0.7499, 0.0889, 0.7058], ["Y", 0.5068, 0.3243, 0.6531], ["O", 0.8353, 0.2351, 0.962], ["Y", 0.1807, 0.6722, 0.6564], ["Y", 0.7289, 0.0303, 0.8673], ["O", 0.335, 0.6821, 0.964], ["O", 0.369, 0.7011, 0.6321], ["O", 0.8262, 0.2733, 0.7252], ["O", 0.5672, 0.9689, 0.729], ["O", 0.9971, 0.9338, 0.6712], ["N", 0.8548, 0.9556, 0.841], ["Hf", 0.4388, 0.6144, 0.8728], ["Y", 0.1112, 0.3868, 0.8722], ["N", 0.4367, 0.6175, 0.7008], ["Y", 0.8514, 0.9025, 0.7814], ["Y", 0.8519, 0.0729, 0.9376], ["N", 0.3897, 0.0463, 0.7726], ["O", 0.1729, 0.4435, 0.9176]]}, "definitions": "The barrier for holes is the channel's valence edge less the insulator's, and that for electrons is the insulator's conduction edge less the channel's. By our own rule, the glass's valence edge passes over one filled level for every 20 anions, which in oxides usually puts it 0.2 to 0.7 eV under the highest, and with nitrogen can put it further. Its conduction edge passes over up to as many empty levels that are spread over fewer than ten atoms.", "run_times": ["r²SCAN and HSE06 on the channel's crystal (4 atoms): 11 s on 16 vCPUs (Intel Xeon).", "melt, quench and vibrations of the glass with PET-MAD, 6 runs (98 atoms): 739 to 2,068 s each on 4 vCPUs (AMD EPYC, Intel Xeon).", "r²SCAN relaxation of the glass in the DFT code, 6 runs (98 atoms): 296 to 1,064 s each on 16 vCPUs (AMD EPYC, Intel Xeon).", "levels of the glass in the DFT code, once with HSE06 and twice with dielectric-dependent PBE0, 6 runs (98 atoms): 230 to 785 s each on 16 vCPUs (AMD EPYC, Intel Xeon).", "melt and quench of the insulator on the channel with PET-MAD, 10 runs (283 atoms): 484 to 1,239 s each on 16 vCPUs (AMD EPYC, Intel Xeon).", "r²SCAN relaxation of the stack in the DFT code, 10 runs (373 atoms): 462 to 1,413 s each on 16 vCPUs (Intel Xeon)."]}